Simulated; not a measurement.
{"film": "amorphous In–Zn oxide (In:Zn = 2:1)", "defect": "one added H", "method": "Plane-wave PAW DFT in VASP 6.6.1, with the potentials In_d, Ga_d_GW, Zn, O and H, at 450 eV, in a periodic amorphous cell of about 72 metal atoms, made self-consistent at the one k-point (¼, ¼, ¼). Each run begins with a rough one in PBEsol, which in a charged cell gives a BRMIX warning, as it starts from neutral atoms. Every run is a single point at a structure that r²SCAN relaxed in our DFT code, in a cell that a learned potential had quenched. A defect's structure is a minimum from a search about one site. It needn't be the lowest there, nor its charge the stable one. The cell has one defect for about 100 O, and a uniform background cancels any charge. Its O are matched to the perfect film's by the least movement, which also names any vacant site, and a distance from the defect is from the nearest of that site and its H. r²SCAN and LAK are meta-GGAs, and HSE06 is a screened hybrid. A shift is a core electron's binding energy, as XPS sees it, less its element's mean in the perfect cell. An initial-state shift has no hole, and is that of the depth of r²SCAN's 1s level, for the metals too. A shift with the hole comes from the cost in total energy of taking an electron from one atom's O 1s, In 3d, Ga 2p or Zn 2p shell and out of the cell, while the valence electrons relax, without spin, and the atoms and the other core electrons are held. That cost less the 1s level's depth is set against its mean over eight O, or two atoms of that metal, drawn at random from the perfect cell, and the difference is added to the initial-state shift. A defect's cell is aligned with the perfect one on the levels of the half of the atoms that lie furthest from the defect. The atoms described are any hydroxyl's O, the nearest metal to any H on metal and, where electrons are trapped, the nearby metal or pair of metals whose spheres gain most s electrons in r²SCAN. Beside an H, those must also match the metals that hold the electrons in our DFT code. If that leaves no O or no metal, the most changed one is added, which is that within 4 Å whose 1s level the defect moves most, up or down. In, Ga and Zn count as bonded to O within 2.65, 2.35 and 2.5 Å, and to H within 2.45, 2.2 and 2.25, and H to O within 1.3.", "film's_making": "The film is modelled by 8 cubic, periodic and stoichiometric cells of 168 atoms, with no surface and no hydrogen of their own. A learned potential cooled each from a melt, at 30 K/ps from 1,900 to 700 K, at no pressure. Most compositions were cooled more slowly, but those like this one then tend to crystallise. r²SCAN relaxed the cells to zero pressure, though a cube keeps a shear stress of about 1 GPa, and aged them: it put a vacancy (neutral, and +2) or a proton at each O, or a hydride beside each metal atom, relaxed, undid that and relaxed again, and kept any form that was over 0.04 eV lower with no O–O or metal–metal bond. A wider search can still find lower ones. A sputtered or ALD film isn't made so, and its structure may differ.", "known_errors": "An initial-state shift can have the wrong sign beside a defect: in our first 450 or so defects, r²SCAN's hole added 0.4 to 1.0 eV at a hydroxyl, and took 0.3 to 1.0 eV from a metal with trapped electrons, 0.2 ± 0.1 from a hydride's metal and 0.1 ± 0.2 from an O beside a vacancy. Beside a charged defect that was alone, with no free carriers, the shifts would be roughly 0.2 eV higher for each positive charge and lower for each negative one, which can be 100% of them, and that isn't added. The few drawn atoms leave the zero of the shifts with a hole unsure by about 0.04 eV, or 8% of a shift of 0.5 eV. In five defects' cells, a cutoff of 600 eV or four k-points moved r²SCAN's shifts by at most 0.01 eV, or 2% of their mean size. Between gases, such shifts were within about 5% of those of PySCF with all electrons, though each metal had only two or three gases. No larger cell was tried, and no second code has repeated a film.", "lab_check": "Against hydroxyls' measured O 1s shifts in eight crystalline hydroxides and oxyhydroxides, r²SCAN's were 14% (0.16 eV) off on average, mostly too small, which passes our bar of 25%. LAK's and HSE06's were 12% off. In amorphous InGaZnO₄, ZnGa₂O₄ and ZnAl₂O₄, seven separations of O 1s from a metal's line, less the same in that metal's own oxide, were 92% (0.23 eV) off in r²SCAN, which misses that bar, though the sources themselves scatter by 0.1 to 0.3 eV. The shifts of metal–metal bonds in GaSe and InSe had the right sign and were 33% too small, but are too few for a test. No shift at a vacancy or a hydride was checked.", "series": "XPS shifts: added H atoms in amorphous In–Zn oxide (In:Zn = 2:1)", "cell": {"name": "cell 4, site 95", "atoms_with_no_defect": "In48 Zn24 O96", "side_Å": 13.02, "film's_density_g/cm³": 6.48}, "charge": "+1", "hydrogen_is": "a hydroxyl", "atoms_within_4_Å_of_the_defect_or_described_below,_by_their_numbers_in_this_cell,_xyz_in_Å": "H 168: 0.00 0.00 0.00; O 155: -0.07 -0.94 0.23; O 95: -1.09 1.38 1.65; In 26: -0.73 -0.51 2.39; In 15: -0.83 -1.81 -1.66; O 87: 2.70 -0.11 -0.28; In 42: 1.96 -1.71 1.18; O 137: -1.83 0.26 -2.25; O 89: 1.59 0.90 2.49; O 130: 0.95 2.41 -2.05; O 161: 1.19 -2.24 -2.15; In 41: 2.43 0.93 -2.12; In 14: 0.55 2.70 2.13; O 78: 0.68 -2.06 2.79; O 167: -2.90 -2.00 -1.08; In 34: 3.30 1.28 1.15; O 159: -2.05 -2.23 2.29; O 162: 2.09 3.13 0.65; O 105: 1.34 0.06 -3.68; In 10: -2.12 2.37 -2.30; In 45: -2.45 2.88 1.08; O 128: 0.96 -3.81 0.71", "atoms": [{"line": "O 1s of atom 155", "is": "a hydroxyl's O", "neighbours_(and_how_many_O_each_metal_has)": "In at 2.21 Å (6 O), In at 2.30 Å (5 O), In at 2.37 Å (6 O); H at 0.970 Å", "from_the_defect_Å": 0.97, "in_the_perfect_film": "In at 2.08 Å (6 O), In at 2.12 Å (5 O), In at 2.14 Å (5 O)", "moved_from_there_Å": 0.23, "initial-state_shift_in_r²SCAN_eV": 1.05, "of_which_the_change_from_the_perfect_film_eV": 1.69, "shift_with_the_hole_eV": {"r²SCAN": 1.86, "LAK": 2.02, "HSE06": 1.89}}, {"line": "In 3d of atom 26", "is": "the most changed metal within 4 Å", "neighbours": "O at 2.06, 2.07, 2.13, 2.17 and 2.30 Å; nearest metal In at 3.19 Å", "from_the_defect_Å": 2.55, "in_the_perfect_film": "O at 2.06, 2.08, 2.12, 2.20 and 2.24 Å; nearest metal In at 3.01 Å", "moved_from_there_Å": 0.17, "initial-state_shift_in_r²SCAN_eV": -0.14, "of_which_the_change_from_the_perfect_film_eV": 0.38, "shift_with_the_hole_eV": {"r²SCAN": -0.15, "LAK": -0.15, "HSE06": -0.13}}], "other_atoms_within_4_Å": {"columns": "the atom (and its neighbours), its distance from the defect in Å, its initial-state shift in r²SCAN, and the change in that from the perfect film, in eV", "rows": ["O 95 (In3) 2.41 -0.33 0.23", "In 15 (6 O) 2.59 0.28 0.29", "O 87 (In4) 2.72 0.22 -0.01", "In 42 (6 O, was 5 O) 2.85 0.17 0.26", "O 137 (In3Zn) 2.91 0.30 0.17", "O 89 (In3) 3.09 0.06 -0.05", "O 130 (In3) 3.30 -0.21 0.03", "O 161 (In2Zn) 3.32 -0.46 0.04", "In 41 (5 O) 3.36 0.17 0.04", "In 14 (6 O) 3.48 -0.29 -0.07", "O 78 (In3) 3.54 -0.48 0.31", "O 167 (In3Zn) 3.69 0.25 0.22", "In 34 (6 O) 3.72 0.15 -0.03", "O 159 (In4) 3.80 0.36 0.06", "O 162 (In4) 3.82 -0.24 -0.03", "O 105 (In3) 3.92 -0.20 0.00", "In 10 (5 O) 3.92 0.18 0.09", "In 45 (5 O) 3.94 -0.30 -0.02", "O 128 (In2Zn2, was InZn3) 3.99 -0.26 0.18"]}, "initial-state_shifts_in_r²SCAN_of_the_cell's_95_O_other_than_a_hydroxyl's": {"mean_change_from_the_perfect_film_of_the_12_within_4_Å_eV": 0.1, "greatest_eV": {"here": 0.63, "at_the_same_sites_in_the_perfect_film": 0.6}, "number_over_+0.8_eV": {"here": 0, "at_the_same_sites_in_the_perfect_film": 0}}, "rough_addition_to_the_shifts_beside_the_defect_if_it_were_alone,_with_no_background_or_free_carriers,_as_a_point_charge_in_the_film's_calculated_static_permittivity_eV": 0.18, "mean_seconds_for_one_hole_on_16_vCPUs,_with_the_last_two_starting_from_r²SCAN's_orbitals": {"the start in PBEsol": 286, "r²SCAN": 432, "LAK": 564, "HSE06": 2614}, "run_times": ["r²SCAN ground state, with core levels and field gradients, in VASP, 2 runs (168 to 169 atoms): 496 to 707 s each on 16 vCPUs (AMD EPYC, Intel Xeon).", "single points with a core hole in r²SCAN, then LAK, then HSE06, in VASP, 2 runs (169 atoms): 3,340 to 4,455 s each on 16 vCPUs (AMD EPYC, Intel Xeon).", "LAK ground state, with core levels and field gradients, in VASP (169 atoms): 925 s on 16 vCPUs (AMD EPYC).", "HSE06 ground state, with core levels and field gradients, in VASP (169 atoms): 2,883 s on 16 vCPUs (AMD EPYC)."]}